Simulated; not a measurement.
{"formula": "Li2Co12P7", "space_group": "P-6", "property": "magnetic moments under pressure", "method": {"name": "r²SCAN, from cells of slightly less and more volume with the shape and atoms relaxed, at 0 K", "program": "dft", "known_error": "In our tests of r²SCAN on three strongly magnetic metals, the net moment's fall with pressure was within 12% of the measured one in two of them, but three times too small in YFe₂, and in 29 crystals whose d ln m/d ln V was 1 or more, another meta-GGA found no magnetic order in half, and typically differed by a factor of two in the rest."}, "notes": ["The remaining notes are on the crystal's structure and ground state.", "r²SCAN can give a metal moments that are too large, or that the real one lacks, and can choose the wrong order."], "structure": {"cell": {"a": 8.803, "c": 3.455}, "sites": [["Li", "1a", 0, 0, 0], ["Li", "1d", "1/3", "2/3", 0.5], ["Co", "3j", 0.1029, 0.3923, 0], ["Co", "3j", 0.3915, 0.2161, 0], ["Co", "3k", 0.0523, 0.7709, 0.5], ["Co", "3k", 0.5321, 0.0984, 0.5], ["P", "1e", "2/3", "1/3", 0], ["P", "3j", 0.0818, 0.6258, 0], ["P", "3k", 0.2557, 0.0428, 0.5]], "relaxed_in": "r²SCAN", "starting_structure": "a calculated one from the Materials Project"}, "values": {"log_moment_slope_with_log_volume": 5.46, "hydrostatic_bulk_modulus_GPa": 191}, "ground_state": {"method": "r²SCAN", "program": "dft", "energy_above_hull_meV_per_atom": 0, "magnetic_order": "antiferromagnetic"}, "notes_on_the_results": {"notes": ["With 2% less and more volume (steps of 0.02 in ln V), and the shape and atoms relaxed, in the same magnetic order, the pressure changes by +4.01 and −3.64 GPa, which is a bulk modulus of 191 GPa. Each 1% of volume changes a by 0.28% and c by 0.45%.", "The integral of the spin density's size, which is 0.20 μB per atom, changes by −11.19% when squeezed and by +10.67% when stretched, so d ln m/d ln V is 5.46."]}, "run_times": {"this_property": ["r²SCAN relaxation in a fixed cell, 5 runs (42 atoms, 252 k-points, spin-polarised): from 2.8 min (2 steps) to 7.8 min (3 steps) on 16 vCPUs, summing to 21 min."]}}